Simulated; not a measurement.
{"formula": "TaNb2O7F", "space_group": "Cmmm", "property": "infrared spectrum", "method": {"name": "r²SCAN, from the harmonic vibrations at Γ and the Born charges", "program": "dft", "known_error": "In our tests of r²SCAN on 200 measured infrared and Raman lines of 41 crystals, half of the frequencies were within 1.6% and nine in ten within 7%, soft ones worst, but no intensity was compared with a measurement."}, "notes": ["By symmetry, the optical modes are 4Ag + 4B1g + B2g + 3B3g, seen in Raman spectra alone; 5B1u + 6B2u + 6B3u, seen in infrared spectra alone; and Au, seen in neither.", "Only a few kinds of bond are examined in naming a mode's motion, so it may also stretch others.", "The lines are at their harmonic, transverse frequencies, and a negative one is imaginary. Stability away from Γ wasn't calculated. Intensities are areas, averaged over directions and for a mole of the formula as it's written. A relative one has the largest as 100, and is null where symmetry forbids the line. Brackets give the direction of the field that is absorbed. Only the main shares of the kinetic energy are given.", "The values leave out spin–orbit coupling.", "The remaining notes are on the crystal's structure and ground state.", "The gap in r²SCAN is typically 20 to 30% too narrow, by our tests."], "caution": "Some of these results are doubtful; see the notes after them.", "values": {"infrared_active_lines": 17, "strongest_line_cm-1": null, "as_calculated_for_the_unstable_structure": {"strongest_line_cm-1": null, "its_intensity_km_per_mol": null, "total_intensity_km_per_mol": 26803, "highest_polar_longitudinal_frequency_cm-1": 958, "lines": [{"frequency_cm-1": -227, "symmetry": "B1u (∥ c)", "relative_intensity": 100, "raman_active": false, "kinetic_energy": "O 56%, Nb 38%", "motion": "stretches Nb–O"}, {"frequency_cm-1": -163, "symmetry": "B3g", "relative_intensity": null, "raman_active": true, "kinetic_energy": "Nb 92%", "motion": "stretches Nb–O"}, {"frequency_cm-1": -54, "symmetry": "B3u (∥ a)", "relative_intensity": 0, "raman_active": false, "kinetic_energy": "O 85%"}, {"frequency_cm-1": -49, "symmetry": "B1u (∥ c)", "relative_intensity": 5, "raman_active": false, "kinetic_energy": "Ta 63%, Nb 23%"}, {"frequency_cm-1": 141, "symmetry": "B2u (∥ b)", "relative_intensity": 15, "raman_active": false, "kinetic_energy": "O 58%, Ta 29%"}, {"frequency_cm-1": 153, "symmetry": "B3u (∥ a)", "relative_intensity": 15, "raman_active": false, "kinetic_energy": "O 72%, Ta 17%"}, {"frequency_cm-1": 186, "symmetry": "B3u (∥ a)", "relative_intensity": 2, "raman_active": false, "kinetic_energy": "Nb 43%, Ta 42%"}, {"frequency_cm-1": 204, "symmetry": "B1u (∥ c)", "relative_intensity": 2, "raman_active": false, "kinetic_energy": "F 82%, O 18%"}, {"frequency_cm-1": 215, "symmetry": "Ag", "relative_intensity": null, "raman_active": true, "kinetic_energy": "O 77%, Nb 23%"}, {"frequency_cm-1": 219, "symmetry": "B1g", "relative_intensity": null, "raman_active": true, "kinetic_energy": "O 93%"}, {"frequency_cm-1": 225, "symmetry": "B2u (∥ b)", "relative_intensity": 2, "raman_active": false, "kinetic_energy": "O 89%"}, {"frequency_cm-1": 260, "symmetry": "B3u (∥ a)", "relative_intensity": 1, "raman_active": false, "kinetic_energy": "F 58%, O 34%"}, {"frequency_cm-1": 274, "symmetry": "B2g", "relative_intensity": null, "raman_active": true, "kinetic_energy": "O 100%"}, {"frequency_cm-1": 293, "symmetry": "Ag", "relative_intensity": null, "raman_active": true, "kinetic_energy": "Nb 77%, O 23%"}, {"frequency_cm-1": 294, "symmetry": "B3g", "relative_intensity": null, "raman_active": true, "kinetic_energy": "O 95%"}, {"frequency_cm-1": 296, "symmetry": "B2u (∥ b)", "relative_intensity": 0, "raman_active": false, "kinetic_energy": "Nb 38%, Ta 33%, O 28%"}, {"frequency_cm-1": 301, "symmetry": "Au", "relative_intensity": null, "raman_active": false, "kinetic_energy": "O 100%"}, {"frequency_cm-1": 325, "symmetry": "B1g", "relative_intensity": null, "raman_active": true, "kinetic_energy": "Nb 91%"}, {"frequency_cm-1": 337, "symmetry": "B3g", "relative_intensity": null, "raman_active": true, "kinetic_energy": "O 97%", "motion": "stretches Nb–O"}, {"frequency_cm-1": 364, "symmetry": "B2u (∥ b)", "relative_intensity": 8, "raman_active": false, "kinetic_energy": "F 56%, O 37%"}, {"frequency_cm-1": 409, "symmetry": "B1u (∥ c)", "relative_intensity": 6, "raman_active": false, "kinetic_energy": "O 91%", "motion": "stretches Nb–O"}, {"frequency_cm-1": 441, "symmetry": "B3u (∥ a)", "relative_intensity": 1, "raman_active": false, "kinetic_energy": "O 83%, F 17%"}, {"frequency_cm-1": 454, "symmetry": "B1g", "relative_intensity": null, "raman_active": true, "kinetic_energy": "O 98%", "motion": "stretches Nb–O"}, {"frequency_cm-1": 492, "symmetry": "B3u (∥ a)", "relative_intensity": 25, "raman_active": false, "kinetic_energy": "O 89%", "motion": "stretches Nb–O"}, {"frequency_cm-1": 501, "symmetry": "B2u (∥ b)", "relative_intensity": 11, "raman_active": false, "kinetic_energy": "O 72%, F 19%", "motion": "stretches Nb–O and Ta–O"}, {"frequency_cm-1": 537, "symmetry": "Ag", "relative_intensity": null, "raman_active": true, "kinetic_energy": "O 100%", "motion": "stretches Nb–O"}, {"frequency_cm-1": 548, "symmetry": "B1u (∥ c)", "relative_intensity": 27, "raman_active": false, "kinetic_energy": "O 99%", "motion": "stretches Ta–O"}, {"frequency_cm-1": 696, "symmetry": "B1g", "relative_intensity": null, "raman_active": true, "kinetic_energy": "O 100%", "motion": "stretches Ta–O and Nb–O"}, {"frequency_cm-1": 730, "symmetry": "B2u (∥ b)", "relative_intensity": 3, "raman_active": false, "kinetic_energy": "O 94%", "motion": "stretches Nb–O"}, {"frequency_cm-1": 879, "symmetry": "Ag", "relative_intensity": null, "raman_active": true, "kinetic_energy": "O 100%", "motion": "stretches Ta–O and Nb–O"}]}}, "structure": {"cell": {"a": 6.454, "b": 10.718, "c": 3.841}, "sites": [["Ta", "2a", 0, 0, 0], ["Nb", "4i", 0, 0.3018, 0], ["O", "2d", 0, 0, 0.5], ["O", "4j", 0, 0.315, 0.5], ["O", "8p", 0.1911, 0.1461, 0], ["F", "2b", 0.5, 0, 0]], "relaxed_in": "r²SCAN", "starting_structure": "a calculated one, made by putting other elements into a structure from the Materials Project or the Crystallography Open Database and relaxing it with the learned potential PET-OMat"}, "ground_state": {"method": "r²SCAN", "program": "dft", "energy_above_hull_meV_per_atom": 9, "magnetic_order": "none"}, "notes_on_the_results": {"notes": ["The mode at 227i cm⁻¹ would give the strongest line if its frequency were real. No line or strength counts as a value, since the structure is unstable.", "The Born charges, as means over directions and each element's atoms, are 8.27 for Ta, 7.87 for Nb, −3.18 for O and −1.75 for F. A line's dipole needn't follow from the mean Born charges, since their principal values run from 5.49 to 9.90 for Ta, from 5.33 to 11.03 for Nb, from −8.85 to −1.02 for O and from −3.42 to −0.90 for F.", "An imaginary frequency means that in r²SCAN the crystal would distort along that vibration. Moving the atoms along the vibration at 227i cm⁻¹ would lower the space group to Cmm2."]}, "run_times": {"this_property": ["r²SCAN DFPT Γ-point phonons, permittivity and Born charges with their ground state (11 atoms, 120 k-points, further k-points of its own for the field's response): 23 s on 16 vCPUs (AMD EPYC)."]}}